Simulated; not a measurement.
{"material": "amorphous Hf₀.₇Ge₀.₃O₁.₄₅N₀.₃₆ on 4H-SiC", "family": "amorphous insulators on GaN and silicon carbide", "design": {"channel": "4H-SiC", "host": "Hf", "guest": "Ge", "share": 0.3, "nitrogen": 0.2}, "what": "one periodic stack of amorphous Hf₀.₇Ge₀.₃O₁.₄₅N₀.₃₆ and 4H-SiC(0001), with two interfaces", "formula": "Hf26C120Ge11H24N16O62Si120", "method": "Quenched from the melt with the learned potential PET-MAD, and partly relaxed in r²SCAN with the channel's inner planes held. The barriers use this stack's line-up, HSE06 edges for the channel, and dielectric-dependent PBE0 edges for the vibrating glass. The channel is two mirrored halves, whose backs are capped with hydrogen and face each other across a gap.", "check_against_measurements": {"summary": "Barriers for holes were compared with 18 photoemission values from three groups, mostly of simple oxides on GaN. A change of insulator within one group's values was 0.63 eV off, against 1.03 eV for predicting no change, but among the metal oxides alone it was hardly better than predicting no change. Barriers for electrons failed the same check (1.6 eV off, no better than no change), and oxynitrides, the interface's own dipole and the other properties are unchecked.", "properties": {"barrier for holes": {"bar": "missed, with an error in a change of 0.63 eV, where 0.5 was allowed and predicting no change gives 1.03", "least_change_taken_as_resolved": "0.65 eV"}}, "failed": {"barrier for electrons": "an error in a change of 1.63 eV, against a bar of 0.50 and 1.60 for predicting no change"}}, "known_limit": "Against 12 measured cases on GaN and SiC, ten of this method's conduction edges were within about 0.8 eV, as often high as low. MgO's was about 3 eV too low, and that of an oxide of Al and Ti 1.5 eV too high. So a change in the barrier for electrons between insulators was no better than predicting none.", "caveats": ["By our own rule, a cell is partly crystallised if its cations' strongest Bragg peak is over half a perfect crystal's. Glassy ones have 0.15 to 0.4 of it, and some lie between.", "The hybrid's gaps of these glasses can miss those of real films by about 2 eV either way. Silica's is 9.9 eV against a measured 8.9 (Afanas'ev and Stesmans, 2000), and MgO's barriers on GaN are 2.3 eV for holes and 0.1 for electrons, against a measured 1.2 and 2.8 (Supardan and colleagues, 2019)."], "against_photoemission": "This very pair wasn't compared. In the check's HfO₂ on 4H-SiC, the insulator's conduction edge over the channel's valence edge is 0.23 eV above one group's measured value, and the barrier for holes is 0.57 eV above one group's measured value. Nitrogen moves the valence edge, and this design may miss by another amount.", "quench_ps": 13.8, "partly_crystallised": false, "strongest_bragg_peak_of_the_cations": 0.218, "barriers_ev": {"electrons": 0.784, "holes": 0.969}, "r2scan_gap_at_one_k_point_ev": 0.011, "largest_force_left_ev_angstrom": 0.1, "structure_from_learned_potential": {"lattice_angstrom": [[9.228, 5.328, 0.0], [-9.228, 5.328, 0.0], [0.0, 0.0, 45.36]], "sites_fractional": [["Si", 0.0044, 0.5026, 0.6043], ["Si", 0.1682, 0.836, 0.6041], ["Si", 0.004, 0.0052, 0.6046], ["Si", 0.1699, 0.3357, 0.6025], ["Si", 0.337, 0.6696, 0.6029], ["Si", 0.335, 0.1701, 0.6045], ["Si", 0.5036, 0.5031, 0.6046], ["Si", 0.667, 0.8349, 0.606], ["Si", 0.5004, 0.9999, 0.6053], ["Si", 0.668, 0.3347, 0.6042], ["Si", 0.837, 0.6719, 0.6045], ["Si", 0.8349, 0.1673, 0.6042], ["C", 0.1694, 0.6693, 0.5899], ["C", 0.3356, 0.0029, 0.5907], ["C", 0.1686, 0.1685, 0.5895], ["C", 0.3374, 0.5036, 0.5894], ["C", 0.5019, 0.8354, 0.5901], ["C", 0.5018, 0.3356, 0.5903], ["C", 0.6694, 0.6695, 0.5903], ["C", 0.835, 0.0003, 0.5905], ["C", 0.6671, 0.167, 0.5906], ["C", 0.837, 0.5032, 0.5911], ["C", 0.0024, 0.8376, 0.59], ["C", 0.0009, 0.3352, 0.5898], ["Si", 0.167, 0.6671, 0.5486], ["Si", 0.3338, 0.0006, 0.5492], ["Si", 0.1667, 0.1665, 0.5485], ["Si", 0.3345, 0.5009, 0.5484], ["Si", 0.5005, 0.8337, 0.5489], ["Si", 0.5002, 0.3337, 0.5489], ["Si", 0.6672, 0.6674, 0.5491], ["Si", 0.8335, 0.9995, 0.5492], ["Si", 0.6664, 0.1663, 0.5491], ["Si", 0.834, 0.5006, 0.5492], ["Si", 0.0001, 0.8343, 0.5489], ["Si", 0.9997, 0.3335, 0.5487], ["C", 0.1667, 0.5, 0.5349], ["C", 0.3333, 0.8333, 0.5349], ["C", 0.1667, 1.0, 0.5349], ["C", 0.3333, 0.3333, 0.5349], ["C", 0.5, 0.6667, 0.5349], ["C", 0.5, 0.1667, 0.5349], ["C", 0.6667, 0.5, 0.5349], ["C", 0.8333, 0.8333, 0.5349], ["C", 0.6667, 1.0, 0.5349], ["C", 0.8333, 0.3333, 0.5349], ["C", 0.0, 0.6667, 0.5349], ["C", 0.0, 0.1667, 0.5349], ["Si", 0.1667, 0.5, 0.4931], ["Si", 0.3333, 0.8333, 0.4931], ["Si", 0.1667, 1.0, 0.4931], ["Si", 0.3333, 0.3333, 0.4931], ["Si", 0.5, 0.6667, 0.4931], ["Si", 0.5, 0.1667, 0.4931], ["Si", 0.6667, 0.5, 0.4931], ["Si", 0.8333, 0.8333, 0.4931], ["Si", 0.6667, 1.0, 0.4931], ["Si", 0.8333, 0.3333, 0.4931], ["Si", 0.0, 0.6667, 0.4931], ["Si", 0.0, 0.1667, 0.4931], ["C", 0.1667, 0.6667, 0.4792], ["C", 0.3333, 0.0, 0.4792], ["C", 0.1667, 0.1667, 0.4792], ["C", 0.3333, 0.5, 0.4792], ["C", 0.5, 0.8333, 0.4792], ["C", 0.5, 0.3333, 0.4792], ["C", 0.6667, 0.6667, 0.4792], ["C", 0.8333, 0.0, 0.4792], ["C", 0.6667, 0.1667, 0.4792], ["C", 0.8333, 0.5, 0.4792], ["C", 0.0, 0.8333, 0.4792], ["C", 0.0, 0.3333, 0.4792], ["Si", 0.1667, 0.6667, 0.4376], ["Si", 0.3333, 0.0, 0.4376], ["Si", 0.1667, 0.1667, 0.4376], ["Si", 0.3333, 0.5, 0.4376], ["Si", 0.5, 0.8333, 0.4376], ["Si", 0.5, 0.3333, 0.4376], ["Si", 0.6667, 0.6667, 0.4376], ["Si", 0.8333, 0.0, 0.4376], ["Si", 0.6667, 0.1667, 0.4376], ["Si", 0.8333, 0.5, 0.4376], ["Si", 0.0, 0.8333, 0.4376], ["Si", 0.0, 0.3333, 0.4376], ["C", 1.0, 0.5, 0.4239], ["C", 0.1667, 0.8333, 0.4239], ["C", 0.0, 0.0, 0.4239], ["C", 0.1667, 0.3333, 0.4239], ["C", 0.3333, 0.6667, 0.4239], ["C", 0.3333, 0.1667, 0.4239], ["C", 0.5, 0.5, 0.4239], ["C", 0.6667, 0.8333, 0.4239], ["C", 0.5, 1.0, 0.4239], ["C", 0.6667, 0.3333, 0.4239], ["C", 0.8333, 0.6667, 0.4239], ["C", 0.8333, 0.1667, 0.4239], ["Si", 1.0, 0.5, 0.3821], ["Si", 0.1667, 0.8333, 0.3821], ["Si", 0.0, 0.0, 0.3821], ["Si", 0.1667, 0.3333, 0.3821], ["Si", 0.3333, 0.6667, 0.3821], ["Si", 0.3333, 0.1667, 0.3821], ["Si", 0.5, 0.5, 0.3821], ["Si", 0.6667, 0.8333, 0.3821], ["Si", 0.5, 1.0, 0.3821], ["Si", 0.6667, 0.3333, 0.3821], ["Si", 0.8333, 0.6667, 0.3821], ["Si", 0.8333, 0.1667, 0.3821], ["C", 0.1667, 0.6667, 0.3682], ["C", 0.3333, 0.0, 0.3682], ["C", 0.1667, 0.1667, 0.3682], ["C", 0.3333, 0.5, 0.3682], ["C", 0.5, 0.8333, 0.3682], ["C", 0.5, 0.3333, 0.3682], ["C", 0.6667, 0.6667, 0.3682], ["C", 0.8333, 0.0, 0.3682], ["C", 0.6667, 0.1667, 0.3682], ["C", 0.8333, 0.5, 0.3682], ["C", 0.0, 0.8333, 0.3682], ["C", 0.0, 0.3333, 0.3682], ["H", 0.1667, 0.6667, 0.3446], ["H", 0.3333, 0.0, 0.3446], ["H", 0.1667, 0.1667, 0.3446], ["H", 0.3333, 0.5, 0.3446], ["H", 0.5, 0.8333, 0.3446], ["H", 0.5, 0.3333, 0.3446], ["H", 0.6667, 0.6667, 0.3446], ["H", 0.8333, 0.0, 0.3446], ["H", 0.6667, 0.1667, 0.3446], ["H", 0.8333, 0.5, 0.3446], ["H", 0.0, 0.8333, 0.3446], ["H", 0.0, 0.3333, 0.3446], ["Si", 0.0004, 0.5033, 0.9992], ["Si", 0.164, 0.8353, 0.0012], ["Si", 0.995, 0.9975, 0.9998], ["Si", 0.1644, 0.3318, 0.0001], ["Si", 0.333, 0.6666, 0.0012], ["Si", 0.3324, 0.167, 0.9995], ["Si", 0.4999, 0.5017, 0.9994], ["Si", 0.6655, 0.8347, 0.9977], ["Si", 0.4946, 0.9956, 0.0002], ["Si", 0.6652, 0.3354, 0.9999], ["Si", 0.832, 0.6658, 0.998], ["Si", 0.8298, 0.1671, 0.0005], ["C", 0.1659, 0.6675, 0.0139], ["C", 0.3323, 0.0011, 0.0142], ["C", 0.1648, 0.1648, 0.0134], ["C", 0.3319, 0.4994, 0.0137], ["C", 0.4983, 0.8328, 0.0141], ["C", 0.4989, 0.3338, 0.0137], ["C", 0.6671, 0.668, 0.0128], ["C", 0.8313, 0.0012, 0.0136], ["C", 0.6616, 0.1656, 0.0133], ["C", 0.8324, 0.4999, 0.0133], ["C", 0.9959, 0.8317, 0.0139], ["C", 0.998, 0.3346, 0.0138], ["Si", 0.1664, 0.6665, 0.0556], ["Si", 0.3334, 0.0004, 0.0556], ["Si", 0.1663, 0.1661, 0.0552], ["Si", 0.3334, 0.5, 0.0554], ["Si", 0.4999, 0.8333, 0.0555], ["Si", 0.5, 0.3335, 0.0553], ["Si", 0.6671, 0.6672, 0.0546], ["Si", 0.8329, 0.0, 0.0551], ["Si", 0.6656, 0.1664, 0.0553], ["Si", 0.8331, 0.5, 0.0551], ["Si", 0.9986, 0.8328, 0.0553], ["Si", 0.9996, 0.3337, 0.0553], ["C", 0.1667, 0.5, 0.0693], ["C", 0.3333, 0.8333, 0.0693], ["C", 0.1667, 1.0, 0.0693], ["C", 0.3333, 0.3333, 0.0693], ["C", 0.5, 0.6667, 0.0693], ["C", 0.5, 0.1667, 0.0693], ["C", 0.6667, 0.5, 0.0693], ["C", 0.8333, 0.8333, 0.0693], ["C", 0.6667, 1.0, 0.0693], ["C", 0.8333, 0.3333, 0.0693], ["C", 0.0, 0.6667, 0.0693], ["C", 0.0, 0.1667, 0.0693], ["Si", 0.1667, 0.5, 0.111], ["Si", 0.3333, 0.8333, 0.111], ["Si", 0.1667, 1.0, 0.111], ["Si", 0.3333, 0.3333, 0.111], ["Si", 0.5, 0.6667, 0.111], ["Si", 0.5, 0.1667, 0.111], ["Si", 0.6667, 0.5, 0.111], ["Si", 0.8333, 0.8333, 0.111], ["Si", 0.6667, 1.0, 0.111], ["Si", 0.8333, 0.3333, 0.111], ["Si", 0.0, 0.6667, 0.111], ["Si", 0.0, 0.1667, 0.111], ["C", 0.1667, 0.6667, 0.1249], ["C", 0.3333, 0.0, 0.1249], ["C", 0.1667, 0.1667, 0.1249], ["C", 0.3333, 0.5, 0.1249], ["C", 0.5, 0.8333, 0.1249], ["C", 0.5, 0.3333, 0.1249], ["C", 0.6667, 0.6667, 0.1249], ["C", 0.8333, 0.0, 0.1249], ["C", 0.6667, 0.1667, 0.1249], ["C", 0.8333, 0.5, 0.1249], ["C", 0.0, 0.8333, 0.1249], ["C", 0.0, 0.3333, 0.1249], ["Si", 0.1667, 0.6667, 0.1665], ["Si", 0.3333, 0.0, 0.1665], ["Si", 0.1667, 0.1667, 0.1665], ["Si", 0.3333, 0.5, 0.1665], ["Si", 0.5, 0.8333, 0.1665], ["Si", 0.5, 0.3333, 0.1665], ["Si", 0.6667, 0.6667, 0.1665], ["Si", 0.8333, 0.0, 0.1665], ["Si", 0.6667, 0.1667, 0.1665], ["Si", 0.8333, 0.5, 0.1665], ["Si", 0.0, 0.8333, 0.1665], ["Si", 0.0, 0.3333, 0.1665], ["C", 1.0, 0.5, 0.1803], ["C", 0.1667, 0.8333, 0.1803], ["C", 0.0, 0.0, 0.1803], ["C", 0.1667, 0.3333, 0.1803], ["C", 0.3333, 0.6667, 0.1803], ["C", 0.3333, 0.1667, 0.1803], ["C", 0.5, 0.5, 0.1803], ["C", 0.6667, 0.8333, 0.1803], ["C", 0.5, 1.0, 0.1803], ["C", 0.6667, 0.3333, 0.1803], ["C", 0.8333, 0.6667, 0.1803], ["C", 0.8333, 0.1667, 0.1803], ["Si", 1.0, 0.5, 0.222], ["Si", 0.1667, 0.8333, 0.222], ["Si", 0.0, 0.0, 0.222], ["Si", 0.1667, 0.3333, 0.222], ["Si", 0.3333, 0.6667, 0.222], ["Si", 0.3333, 0.1667, 0.222], ["Si", 0.5, 0.5, 0.222], ["Si", 0.6667, 0.8333, 0.222], ["Si", 0.5, 1.0, 0.222], ["Si", 0.6667, 0.3333, 0.222], ["Si", 0.8333, 0.6667, 0.222], ["Si", 0.8333, 0.1667, 0.222], ["C", 0.1667, 0.6667, 0.2359], ["C", 0.3333, 0.0, 0.2359], ["C", 0.1667, 0.1667, 0.2359], ["C", 0.3333, 0.5, 0.2359], ["C", 0.5, 0.8333, 0.2359], ["C", 0.5, 0.3333, 0.2359], ["C", 0.6667, 0.6667, 0.2359], ["C", 0.8333, 0.0, 0.2359], ["C", 0.6667, 0.1667, 0.2359], ["C", 0.8333, 0.5, 0.2359], ["C", 0.0, 0.8333, 0.2359], ["C", 0.0, 0.3333, 0.2359], ["H", 0.1667, 0.6667, 0.2595], ["H", 0.3333, 0.0, 0.2595], ["H", 0.1667, 0.1667, 0.2595], ["H", 0.3333, 0.5, 0.2595], ["H", 0.5, 0.8333, 0.2595], ["H", 0.5, 0.3333, 0.2595], ["H", 0.6667, 0.6667, 0.2595], ["H", 0.8333, 0.0, 0.2595], ["H", 0.6667, 0.1667, 0.2595], ["H", 0.8333, 0.5, 0.2595], ["H", 0.0, 0.8333, 0.2595], ["H", 0.0, 0.3333, 0.2595], ["O", 0.6572, 0.4675, 0.9096], ["O", 0.6253, 0.0329, 0.7561], ["O", 0.3037, 0.793, 0.6946], ["O", 0.4931, 0.4893, 0.9639], ["O", 0.3365, 0.3526, 0.9066], ["Hf", 0.0348, 0.3163, 0.8307], ["O", 0.4905, 0.9815, 0.6408], ["O", 0.0257, 0.5087, 0.6405], ["N", 0.2695, 0.7869, 0.9147], ["O", 0.9581, 0.8334, 0.8234], ["O", 0.875, 0.3451, 0.7], ["O", 0.5149, 0.5132, 0.6402], ["Hf", 0.4592, 0.1575, 0.8322], ["Ge", 0.9666, 0.0662, 0.7608], ["N", 0.5188, 0.2263, 0.7899], ["Ge", 0.5371, 0.1351, 0.7569], ["Hf", 0.1469, 0.6229, 0.8761], ["O", 0.3282, 0.1783, 0.64], ["N", 0.6927, 0.9002, 0.8563], ["N", 0.3655, 0.0218, 0.737], ["Hf", 0.6584, 0.6596, 0.6691], ["N", 0.1382, 0.491, 0.9104], ["O", 0.3506, 0.2786, 0.7036], ["Ge", 0.1785, 0.6287, 0.9393], ["N", 0.9672, 0.1391, 0.9115], ["Hf", 0.1759, 0.1908, 0.8875], ["Hf", 0.8369, 0.0282, 0.6707], ["N", 0.1548, 0.2567, 0.8047], ["O", 0.2033, 0.4835, 0.6919], ["Ge", 0.2485, 0.3153, 0.7714], ["O", 0.6988, 0.4958, 0.6878], ["O", 0.9867, 0.9872, 0.9641], ["N", 0.6535, 0.8386, 0.9614], ["O", 0.2818, 0.1668, 0.8524], ["O", 0.333, 0.6705, 0.964], ["Hf", 0.5071, 0.8131, 0.9342], ["O", 0.7072, 0.6625, 0.8571], ["O", 0.777, 0.6011, 0.7489], ["O", 0.8211, 0.1801, 0.9643], ["N", 0.6561, 0.8329, 0.6433], ["O", 0.2241, 0.4547, 0.756], ["Hf", 0.1121, 0.7723, 0.8073], ["Ge", 0.5004, 0.8539, 0.8449], ["Ge", 0.9218, 0.7806, 0.7396], ["O", 0.3166, 0.7801, 0.8535], ["O", 0.2446, 0.9787, 0.8155], ["Ge", 0.2728, 0.1116, 0.7239], ["O", 0.1552, 0.8305, 0.6394], ["O", 0.5532, 0.7144, 0.6986], ["O", 0.9413, 0.2111, 0.7535], ["N", 0.1366, 0.0076, 0.9096], ["O", 0.4867, 0.9903, 0.9628], ["O", 0.0631, 0.8055, 0.7652], ["Hf", 0.6352, 0.8707, 0.7358], ["O", 0.6621, 0.9881, 0.6954], ["Hf", 0.845, 0.4947, 0.7179], ["Hf", 0.6203, 0.4421, 0.7766], ["Hf", 0.2077, 0.2146, 0.6698], ["N", 0.0006, 0.7276, 0.7091], ["Hf", 0.7911, 0.5296, 0.8545], ["O", 0.1548, 0.3267, 0.9645], ["O", 0.8966, 0.9955, 0.7971], ["O", 0.519, 0.6947, 0.9013], ["O", 0.175, 0.4814, 0.8509], ["O", 0.9381, 0.5947, 0.8909], ["O", 0.4373, 0.4514, 0.7763], ["O", 0.8471, 0.2668, 0.8504], ["N", 0.1658, 0.1431, 0.7518], ["Hf", 0.4797, 0.8389, 0.6712], ["Hf", 0.6487, 0.16, 0.9361], ["O", 0.8447, 0.8445, 0.6824], ["Hf", 0.0987, 0.0595, 0.8242], ["Ge", 0.6854, 0.7672, 0.8845], ["Hf", 0.2182, 0.7656, 0.7346], ["O", 0.0156, 0.0175, 0.6414], ["O", 0.3398, 0.1659, 0.9632], ["Hf", 0.2812, 0.9761, 0.9329], ["O", 0.6632, 0.3264, 0.7426], ["N", 0.8589, 0.9093, 0.7383], ["Ge", 0.9666, 0.9776, 0.9262], ["O", 0.6215, 0.7455, 0.7731], ["O", 0.048, 0.5458, 0.7368], ["O", 0.5407, 0.0291, 0.8357], ["O", 0.622, 0.3405, 0.8489], ["O", 0.4737, 0.155, 0.9172], ["N", 0.0078, 0.5116, 0.9605], ["O", 0.0, 0.6003, 0.8358], ["Hf", 0.0451, 0.3611, 0.7217], ["O", 0.1675, 0.8435, 0.9657], ["O", 0.8204, 0.3117, 0.9145], ["Hf", 0.4753, 0.3509, 0.9332], ["Hf", 0.7401, 0.784, 0.8145], ["O", 0.0199, 0.1825, 0.6915], ["Hf", 0.0083, 0.32, 0.9365], ["Hf", 0.3893, 0.6425, 0.7788], ["O", 0.3297, 0.6628, 0.6401], ["Hf", 0.817, 0.1113, 0.8773], ["O", 0.4125, 0.7552, 0.7431], ["O", 0.6661, 0.339, 0.9624], ["O", 0.7304, 0.5788, 0.8089], ["Hf", 0.0221, 0.8335, 0.67], ["O", 0.8323, 0.8201, 0.9082], ["O", 0.1617, 0.0179, 0.692], ["Ge", 0.1729, 0.4951, 0.6555], ["O", 0.8445, 0.6866, 0.6404], ["O", 0.6719, 0.3377, 0.6395], ["N", 0.1812, 0.3468, 0.6393], ["O", 0.6377, 0.0063, 0.9088], ["Ge", 0.5997, 0.2921, 0.6761], ["N", 0.0089, 0.1393, 0.8544], ["O", 0.8375, 0.6531, 0.9621], ["Hf", 0.8376, 0.5211, 0.9308], ["O", 0.8361, 0.1581, 0.6395], ["O", 0.4994, 0.7284, 0.8188], ["O", 0.2405, 0.7117, 0.7851]]}, "structure_after_r2scan": {"lattice_angstrom": [[9.228, 5.328, 0.0], [-9.228, 5.328, 0.0], [0.0, 0.0, 45.36]], "sites_fractional": [["Si", 0.0044, 0.5011, 0.6046], ["Si", 0.1684, 0.8341, 0.6042], ["Si", 0.0043, 0.0035, 0.6047], ["Si", 0.17, 0.3336, 0.6031], ["Si", 0.3359, 0.6672, 0.603], ["Si", 0.3358, 0.1688, 0.6048], ["Si", 0.5033, 0.5011, 0.6046], ["Si", 0.667, 0.8336, 0.606], ["Si", 0.5006, 0.9988, 0.6053], ["Si", 0.6685, 0.3335, 0.6042], ["Si", 0.8364, 0.6693, 0.6044], ["Si", 0.8351, 0.1662, 0.6046], ["C", 0.1687, 0.6673, 0.59], ["C", 0.335, 0.001, 0.5909], ["C", 0.1685, 0.1665, 0.5899], ["C", 0.3364, 0.5012, 0.5897], ["C", 0.5007, 0.8332, 0.5903], ["C", 0.5016, 0.3337, 0.5904], ["C", 0.6686, 0.6673, 0.5904], ["C", 0.8348, 0.9987, 0.5908], ["C", 0.667, 0.1653, 0.5907], ["C", 0.8366, 0.5011, 0.5911], ["C", 0.0016, 0.8354, 0.5903], ["C", 0.0004, 0.3332, 0.5901], ["Si", 0.1673, 0.667, 0.5487], ["Si", 0.3342, 0.0006, 0.5492], ["Si", 0.1671, 0.1666, 0.5487], ["Si", 0.3345, 0.5007, 0.5486], ["Si", 0.5006, 0.8335, 0.5489], ["Si", 0.5004, 0.3336, 0.549], ["Si", 0.6673, 0.6675, 0.5491], ["Si", 0.8338, 0.9996, 0.5492], ["Si", 0.6667, 0.1663, 0.5492], ["Si", 0.8345, 0.5006, 0.5492], ["Si", 0.0003, 0.8343, 0.5489], ["Si", 0.0001, 0.3335, 0.5488], ["C", 0.1667, 0.5, 0.5349], ["C", 0.3333, 0.8333, 0.5349], ["C", 0.1667, 1.0, 0.5349], ["C", 0.3333, 0.3333, 0.5349], ["C", 0.5, 0.6667, 0.5349], ["C", 0.5, 0.1667, 0.5349], ["C", 0.6667, 0.5, 0.5349], ["C", 0.8333, 0.8333, 0.5349], ["C", 0.6667, 1.0, 0.5349], ["C", 0.8333, 0.3333, 0.5349], ["C", 0.0, 0.6667, 0.5349], ["C", 0.0, 0.1667, 0.5349], ["Si", 0.1667, 0.5, 0.4931], ["Si", 0.3333, 0.8333, 0.4931], ["Si", 0.1667, 1.0, 0.4931], ["Si", 0.3333, 0.3333, 0.4931], ["Si", 0.5, 0.6667, 0.4931], ["Si", 0.5, 0.1667, 0.4931], ["Si", 0.6667, 0.5, 0.4931], ["Si", 0.8333, 0.8333, 0.4931], ["Si", 0.6667, 1.0, 0.4931], ["Si", 0.8333, 0.3333, 0.4931], ["Si", 0.0, 0.6667, 0.4931], ["Si", 0.0, 0.1667, 0.4931], ["C", 0.1667, 0.6667, 0.4792], ["C", 0.3333, 0.0, 0.4792], ["C", 0.1667, 0.1667, 0.4792], ["C", 0.3333, 0.5, 0.4792], ["C", 0.5, 0.8333, 0.4792], ["C", 0.5, 0.3333, 0.4792], ["C", 0.6667, 0.6667, 0.4792], ["C", 0.8333, 0.0, 0.4792], ["C", 0.6667, 0.1667, 0.4792], ["C", 0.8333, 0.5, 0.4792], ["C", 0.0, 0.8333, 0.4792], ["C", 0.0, 0.3333, 0.4792], ["Si", 0.1667, 0.6667, 0.4376], ["Si", 0.3333, 0.0, 0.4376], ["Si", 0.1667, 0.1667, 0.4376], ["Si", 0.3333, 0.5, 0.4376], ["Si", 0.5, 0.8333, 0.4376], ["Si", 0.5, 0.3333, 0.4376], ["Si", 0.6667, 0.6667, 0.4376], ["Si", 0.8333, 0.0, 0.4376], ["Si", 0.6667, 0.1667, 0.4376], ["Si", 0.8333, 0.5, 0.4376], ["Si", 0.0, 0.8333, 0.4376], ["Si", 0.0, 0.3333, 0.4376], ["C", 1.0, 0.5, 0.4239], ["C", 0.1667, 0.8333, 0.4239], ["C", 0.0, 0.0, 0.4239], ["C", 0.1667, 0.3333, 0.4239], ["C", 0.3333, 0.6667, 0.4239], ["C", 0.3333, 0.1667, 0.4239], ["C", 0.5, 0.5, 0.4239], ["C", 0.6667, 0.8333, 0.4239], ["C", 0.5, 1.0, 0.4239], ["C", 0.6667, 0.3333, 0.4239], ["C", 0.8333, 0.6667, 0.4239], ["C", 0.8333, 0.1667, 0.4239], ["Si", 1.0, 0.5, 0.3821], ["Si", 0.1667, 0.8333, 0.3821], ["Si", 0.0, 0.0, 0.3821], ["Si", 0.1667, 0.3333, 0.3821], ["Si", 0.3333, 0.6667, 0.3821], ["Si", 0.3333, 0.1667, 0.3821], ["Si", 0.5, 0.5, 0.3821], ["Si", 0.6667, 0.8333, 0.3821], ["Si", 0.5, 1.0, 0.3821], ["Si", 0.6667, 0.3333, 0.3821], ["Si", 0.8333, 0.6667, 0.3821], ["Si", 0.8333, 0.1667, 0.3821], ["C", 0.1667, 0.6667, 0.3682], ["C", 0.3333, 0.0, 0.3682], ["C", 0.1667, 0.1667, 0.3682], ["C", 0.3333, 0.5, 0.3682], ["C", 0.5, 0.8333, 0.3682], ["C", 0.5, 0.3333, 0.3682], ["C", 0.6667, 0.6667, 0.3682], ["C", 0.8333, 0.0, 0.3682], ["C", 0.6667, 0.1667, 0.3682], ["C", 0.8333, 0.5, 0.3682], ["C", 0.0, 0.8333, 0.3682], ["C", 0.0, 0.3333, 0.3682], ["H", 0.1667, 0.6667, 0.3446], ["H", 0.3333, 0.0, 0.3446], ["H", 0.1667, 0.1667, 0.3446], ["H", 0.3333, 0.5, 0.3446], ["H", 0.5, 0.8333, 0.3446], ["H", 0.5, 0.3333, 0.3446], ["H", 0.6667, 0.6667, 0.3446], ["H", 0.8333, 0.0, 0.3446], ["H", 0.6667, 0.1667, 0.3446], ["H", 0.8333, 0.5, 0.3446], ["H", 0.0, 0.8333, 0.3446], ["H", 0.0, 0.3333, 0.3446], ["Si", 0.0003, 0.5031, 0.9993], ["Si", 0.1643, 0.8351, 0.0012], ["Si", 0.9951, 0.9966, 0.9998], ["Si", 0.1632, 0.3306, 0.0003], ["Si", 0.3318, 0.665, 0.0011], ["Si", 0.3321, 0.166, 0.9999], ["Si", 0.4977, 0.4989, 0.9996], ["Si", 0.6663, 0.8337, 0.9989], ["Si", 0.4958, 0.9964, 0.0004], ["Si", 0.6645, 0.3341, 0.9999], ["Si", 0.8327, 0.6647, 0.9981], ["Si", 0.8301, 0.1669, 0.0006], ["C", 0.1659, 0.6674, 0.0141], ["C", 0.3322, 0.0001, 0.0144], ["C", 0.1639, 0.1636, 0.0134], ["C", 0.331, 0.4983, 0.0138], ["C", 0.4964, 0.8319, 0.0143], ["C", 0.4983, 0.3325, 0.0139], ["C", 0.6661, 0.6651, 0.013], ["C", 0.8312, 0.0004, 0.0138], ["C", 0.6621, 0.1651, 0.0136], ["C", 0.8315, 0.4985, 0.0135], ["C", 0.9958, 0.8311, 0.0139], ["C", 0.9974, 0.3339, 0.0139], ["Si", 0.1664, 0.6665, 0.0555], ["Si", 0.3337, 0.0005, 0.0556], ["Si", 0.1662, 0.1659, 0.0552], ["Si", 0.333, 0.4997, 0.0554], ["Si", 0.5002, 0.8332, 0.0557], ["Si", 0.4999, 0.3333, 0.0553], ["Si", 0.6671, 0.667, 0.0549], ["Si", 0.8332, 0.0001, 0.0553], ["Si", 0.6657, 0.1666, 0.0554], ["Si", 0.8331, 0.4999, 0.0551], ["Si", 0.9988, 0.8327, 0.0553], ["Si", 0.9995, 0.3337, 0.0553], ["C", 0.1667, 0.5, 0.0693], ["C", 0.3333, 0.8333, 0.0693], ["C", 0.1667, 1.0, 0.0693], ["C", 0.3333, 0.3333, 0.0693], ["C", 0.5, 0.6667, 0.0693], ["C", 0.5, 0.1667, 0.0693], ["C", 0.6667, 0.5, 0.0693], ["C", 0.8333, 0.8333, 0.0693], ["C", 0.6667, 1.0, 0.0693], ["C", 0.8333, 0.3333, 0.0693], ["C", 0.0, 0.6667, 0.0693], ["C", 0.0, 0.1667, 0.0693], ["Si", 0.1667, 0.5, 0.111], ["Si", 0.3333, 0.8333, 0.111], ["Si", 0.1667, 1.0, 0.111], ["Si", 0.3333, 0.3333, 0.111], ["Si", 0.5, 0.6667, 0.111], ["Si", 0.5, 0.1667, 0.111], ["Si", 0.6667, 0.5, 0.111], ["Si", 0.8333, 0.8333, 0.111], ["Si", 0.6667, 1.0, 0.111], ["Si", 0.8333, 0.3333, 0.111], ["Si", 0.0, 0.6667, 0.111], ["Si", 0.0, 0.1667, 0.111], ["C", 0.1667, 0.6667, 0.1249], ["C", 0.3333, 0.0, 0.1249], ["C", 0.1667, 0.1667, 0.1249], ["C", 0.3333, 0.5, 0.1249], ["C", 0.5, 0.8333, 0.1249], ["C", 0.5, 0.3333, 0.1249], ["C", 0.6667, 0.6667, 0.1249], ["C", 0.8333, 0.0, 0.1249], ["C", 0.6667, 0.1667, 0.1249], ["C", 0.8333, 0.5, 0.1249], ["C", 0.0, 0.8333, 0.1249], ["C", 0.0, 0.3333, 0.1249], ["Si", 0.1667, 0.6667, 0.1665], ["Si", 0.3333, 0.0, 0.1665], ["Si", 0.1667, 0.1667, 0.1665], ["Si", 0.3333, 0.5, 0.1665], ["Si", 0.5, 0.8333, 0.1665], ["Si", 0.5, 0.3333, 0.1665], ["Si", 0.6667, 0.6667, 0.1665], ["Si", 0.8333, 0.0, 0.1665], ["Si", 0.6667, 0.1667, 0.1665], ["Si", 0.8333, 0.5, 0.1665], ["Si", 0.0, 0.8333, 0.1665], ["Si", 0.0, 0.3333, 0.1665], ["C", 1.0, 0.5, 0.1803], ["C", 0.1667, 0.8333, 0.1803], ["C", 0.0, 0.0, 0.1803], ["C", 0.1667, 0.3333, 0.1803], ["C", 0.3333, 0.6667, 0.1803], ["C", 0.3333, 0.1667, 0.1803], ["C", 0.5, 0.5, 0.1803], ["C", 0.6667, 0.8333, 0.1803], ["C", 0.5, 1.0, 0.1803], ["C", 0.6667, 0.3333, 0.1803], ["C", 0.8333, 0.6667, 0.1803], ["C", 0.8333, 0.1667, 0.1803], ["Si", 1.0, 0.5, 0.222], ["Si", 0.1667, 0.8333, 0.222], ["Si", 0.0, 0.0, 0.222], ["Si", 0.1667, 0.3333, 0.222], ["Si", 0.3333, 0.6667, 0.222], ["Si", 0.3333, 0.1667, 0.222], ["Si", 0.5, 0.5, 0.222], ["Si", 0.6667, 0.8333, 0.222], ["Si", 0.5, 1.0, 0.222], ["Si", 0.6667, 0.3333, 0.222], ["Si", 0.8333, 0.6667, 0.222], ["Si", 0.8333, 0.1667, 0.222], ["C", 0.1667, 0.6667, 0.2359], ["C", 0.3333, 0.0, 0.2359], ["C", 0.1667, 0.1667, 0.2359], ["C", 0.3333, 0.5, 0.2359], ["C", 0.5, 0.8333, 0.2359], ["C", 0.5, 0.3333, 0.2359], ["C", 0.6667, 0.6667, 0.2359], ["C", 0.8333, 0.0, 0.2359], ["C", 0.6667, 0.1667, 0.2359], ["C", 0.8333, 0.5, 0.2359], ["C", 0.0, 0.8333, 0.2359], ["C", 0.0, 0.3333, 0.2359], ["H", 0.1667, 0.6667, 0.2595], ["H", 0.3333, 0.0, 0.2595], ["H", 0.1667, 0.1667, 0.2595], ["H", 0.3333, 0.5, 0.2595], ["H", 0.5, 0.8333, 0.2595], ["H", 0.5, 0.3333, 0.2595], ["H", 0.6667, 0.6667, 0.2595], ["H", 0.8333, 0.0, 0.2595], ["H", 0.6667, 0.1667, 0.2595], ["H", 0.8333, 0.5, 0.2595], ["H", 0.0, 0.8333, 0.2595], ["H", 0.0, 0.3333, 0.2595], ["O", 0.6543, 0.4685, 0.9112], ["O", 0.6248, 0.0189, 0.7559], ["O", 0.3027, 0.7848, 0.6942], ["O", 0.4902, 0.4852, 0.9643], ["O", 0.3283, 0.3427, 0.9072], ["Hf", 0.0325, 0.3058, 0.8297], ["O", 0.4918, 0.9807, 0.641], ["O", 0.025, 0.5062, 0.6409], ["N", 0.2813, 0.7893, 0.9165], ["O", 0.957, 0.8187, 0.8226], ["O", 0.869, 0.3282, 0.7005], ["O", 0.5129, 0.5091, 0.6404], ["Hf", 0.4587, 0.1434, 0.8317], ["Ge", 0.9625, 0.0515, 0.7606], ["N", 0.5236, 0.2137, 0.7898], ["Ge", 0.5375, 0.1222, 0.7559], ["Hf", 0.1442, 0.6097, 0.8752], ["O", 0.3304, 0.1761, 0.6405], ["N", 0.6915, 0.8833, 0.8563], ["N", 0.3622, 0.0084, 0.7372], ["Hf", 0.658, 0.6528, 0.669], ["N", 0.1398, 0.4931, 0.9114], ["O", 0.3386, 0.2681, 0.7052], ["Ge", 0.1774, 0.6292, 0.9398], ["N", 0.9643, 0.1353, 0.9111], ["Hf", 0.1753, 0.1827, 0.886], ["Hf", 0.8345, 0.0216, 0.6703], ["N", 0.1582, 0.2483, 0.8054], ["O", 0.1977, 0.4821, 0.6926], ["Ge", 0.2458, 0.3011, 0.7712], ["O", 0.6898, 0.4843, 0.6878], ["O", 0.9766, 0.9822, 0.9643], ["N", 0.6419, 0.8335, 0.9625], ["O", 0.2808, 0.1517, 0.8525], ["O", 0.3313, 0.6677, 0.9642], ["Hf", 0.4998, 0.8077, 0.9319], ["O", 0.7099, 0.6488, 0.8575], ["O", 0.779, 0.5872, 0.749], ["O", 0.8215, 0.1788, 0.9645], ["N", 0.6566, 0.83, 0.6435], ["O", 0.2233, 0.4409, 0.7553], ["Hf", 0.1108, 0.7587, 0.8057], ["Ge", 0.5011, 0.8391, 0.8446], ["Ge", 0.9199, 0.767, 0.7386], ["O", 0.3213, 0.7652, 0.8557], ["O", 0.245, 0.963, 0.8155], ["Ge", 0.2672, 0.0975, 0.7241], ["O", 0.1569, 0.8276, 0.6395], ["O", 0.5502, 0.7054, 0.6982], ["O", 0.9438, 0.2014, 0.7546], ["N", 0.1355, 0.0038, 0.9104], ["O", 0.4912, 0.9915, 0.9633], ["O", 0.0634, 0.7932, 0.7641], ["Hf", 0.6316, 0.856, 0.7348], ["O", 0.6606, 0.9792, 0.6955], ["Hf", 0.839, 0.4796, 0.7167], ["Hf", 0.6189, 0.4286, 0.7757], ["Hf", 0.2031, 0.2045, 0.6699], ["N", 0.9969, 0.7139, 0.7081], ["Hf", 0.7918, 0.5154, 0.8522], ["O", 0.1501, 0.3232, 0.9648], ["O", 0.8926, 0.9818, 0.7973], ["O", 0.5225, 0.6845, 0.9025], ["O", 0.1691, 0.4605, 0.8527], ["O", 0.9364, 0.5896, 0.8895], ["O", 0.4353, 0.4354, 0.7763], ["O", 0.8482, 0.2589, 0.8513], ["N", 0.1622, 0.1216, 0.7541], ["Hf", 0.479, 0.8355, 0.6704], ["Hf", 0.6504, 0.1587, 0.9359], ["O", 0.8429, 0.8376, 0.6829], ["Hf", 0.0987, 0.0467, 0.823], ["Ge", 0.6865, 0.7527, 0.8843], ["Hf", 0.214, 0.7475, 0.7334], ["O", 0.0152, 0.0137, 0.6418], ["O", 0.3388, 0.1633, 0.9637], ["Hf", 0.2835, 0.9764, 0.9331], ["O", 0.6593, 0.3126, 0.7418], ["N", 0.8542, 0.8934, 0.7389], ["Ge", 0.9662, 0.9756, 0.9261], ["O", 0.6194, 0.7287, 0.773], ["O", 0.0409, 0.5312, 0.7375], ["O", 0.5418, 0.0166, 0.8372], ["O", 0.6189, 0.3258, 0.8494], ["O", 0.4744, 0.1544, 0.9178], ["N", 0.0079, 0.5125, 0.9609], ["O", 0.0016, 0.5838, 0.8345], ["Hf", 0.0409, 0.3483, 0.7215], ["O", 0.1677, 0.8446, 0.9657], ["O", 0.8216, 0.3179, 0.9163], ["Hf", 0.4717, 0.3471, 0.9334], ["Hf", 0.7388, 0.7697, 0.8133], ["O", 0.018, 0.1727, 0.6926], ["Hf", 0.0079, 0.3173, 0.9362], ["Hf", 0.388, 0.6269, 0.7782], ["O", 0.3291, 0.6585, 0.6405], ["Hf", 0.8157, 0.0961, 0.8757], ["O", 0.4092, 0.7421, 0.7433], ["O", 0.6629, 0.334, 0.9628], ["O", 0.7293, 0.5623, 0.8089], ["Hf", 0.0194, 0.8248, 0.6694], ["O", 0.8268, 0.814, 0.9102], ["O", 0.1575, 0.0066, 0.6923], ["Ge", 0.1719, 0.4918, 0.6557], ["O", 0.8419, 0.681, 0.6404], ["O", 0.6732, 0.3366, 0.6395], ["N", 0.1781, 0.3412, 0.6404], ["O", 0.6373, 0.0013, 0.9089], ["Ge", 0.5838, 0.2827, 0.6741], ["N", 0.0051, 0.1249, 0.8534], ["O", 0.8363, 0.6514, 0.9624], ["Hf", 0.838, 0.5214, 0.93], ["O", 0.8355, 0.1553, 0.64], ["O", 0.497, 0.7128, 0.8187], ["O", 0.2391, 0.6934, 0.7861]]}, "definitions": "The barrier for holes is the channel's valence edge less the insulator's, and that for electrons is the insulator's conduction edge less the channel's. By our own rule, the glass's valence edge passes over one filled level for every 20 anions, which in oxides usually puts it 0.2 to 0.7 eV under the highest, and with nitrogen can put it further. Its conduction edge passes over up to as many empty levels that are spread over fewer than ten atoms.", "run_times": ["r²SCAN and HSE06 on the channel's crystal (8 atoms): 8 s on 16 vCPUs (Intel Xeon).", "melt, quench and vibrations of the glass with PET-MAD, 6 runs (104 atoms): 979 to 2,378 s each on 4 vCPUs (AMD EPYC, Intel Xeon).", "r²SCAN relaxation of the glass in the DFT code, 6 runs (104 atoms): 455 to 1,725 s each on 16 vCPUs (Intel Xeon).", "levels of the glass in the DFT code, once with HSE06 and twice with dielectric-dependent PBE0, 6 runs (104 atoms): 422 to 875 s each on 16 vCPUs (AMD EPYC, Intel Xeon).", "melt and quench of the insulator on the channel with PET-MAD, 10 runs (283 atoms): 790 to 2,731 s each on 16 vCPUs (AMD EPYC, Intel Xeon).", "r²SCAN relaxation of the stack in the DFT code, 10 runs (379 atoms): 293 to 1,492 s each on 16 vCPUs (Intel Xeon)."]}